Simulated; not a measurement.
{"formula": "Sc6ZnAs2", "space_group": "P-62m", "property": "orbital make-up of the electronic states", "method": {"name": "r²SCAN, with Löwdin's projections of the states", "program": "our DFT code", "known_error": "In our tests on 61 crystals, our DFT code and VASP agreed within 0.05 eV on a centre and 1 point on a share nine times in ten, but another choice of orbitals often changes a share by 10 to 60% of itself, and typically moves a centre by 0.1 eV, or by 0.3 for an early metal's d and 0.7 for a metal's p."}, "notes": ["Our DFT code projects the states on free atoms' orbitals, made orthogonal by Löwdin's method, and our own script averages over energy, so counts and shares are approximate.", "A shell's centre is the mean energy of the middle 80% of its filled states, over all its element's atoms, and its marks are the means around their 10% and 90% points. Its count includes its share of the bonds, so a formally empty shell has one too.", "In our tests against measurement (in arXiv:1505.05245 and arXiv:2007.11150), r²SCAN put the d states of Zn and Cd 1.6 to 3.2 eV too high.", "Energies are from the Fermi level, and states are counted down to −17 eV. A shell may have gaps between its marks, so its centre is a mean and needn't be a level. Weight in a distant band can pull a mark far out, and the centre too.", "Densities of states are of both spins, and are converged to about 5%, except beside narrow peaks and in dips. Those at the Fermi level are averaged over about 0.1 eV, so beside a steep edge they take in its tail.", "The rest of the states lies in shells that aren't named, such as most elements' outer s, or in no orbital, as between the atoms. Most metals' empty p shells aren't projected on, so their neighbours' counts and shares take in part of that weight.", "The d shell of Sc is wide enough to take in part of the neighbours' states, so its weight in the filled states and at the Fermi level can be too high.", "The remaining notes are on the crystal's structure and ground state.", "r²SCAN can give a metal moments that are too large, or that the real one lacks, and can choose the wrong order."], "values": {"filled_shells": {"Sc 3d": {"electrons_per_atom": 2.0, "centre_eV": -1.61, "lower_mark_eV": -4.8, "upper_mark_eV": -0.3}, "Zn 3d": {"electrons_per_atom": 9.9, "centre_eV": -7.21, "lower_mark_eV": -7.3, "upper_mark_eV": -7.1}, "As 4s": {"electrons_per_atom": 1.6, "centre_eV": -11.61, "lower_mark_eV": -12.0, "upper_mark_eV": -10.2}, "As 4p": {"electrons_per_atom": 4.1, "centre_eV": -3.66, "lower_mark_eV": -4.9, "upper_mark_eV": -2.1}}, "states_at_the_fermi_level_per_eV_per_atom": 0.44, "mean_states_per_eV_per_atom_in_ranges_from_the_fermi_level": {"−1.5 to 0 eV": 0.69, "−0.3 to 0 eV": 0.53, "0 to 0.3 eV": 0.49, "0 to 1.5 eV": 0.91}, "shares_at_the_fermi_level_percent": {"Sc 3d": 87, "As 4p": 3, "Zn 3d": 1, "the rest": 9}, "states_at_the_fermi_level_per_eV_per_atom_of_its_element": {"Sc 3d": 0.57, "Zn 3d": 0.02, "As 4s": 0.005, "As 4p": 0.067}}, "structure": {"cell": {"a": 7.332, "c": 3.978}, "sites": [["Sc", "3f", 0.4136, 0, 0], ["Sc", "3g", 0.7488, 0, 0.5], ["Zn", "1a", 0, 0, 0], ["As", "2d", "1/3", "2/3", 0.5]], "relaxed_in": "r²SCAN", "starting_structure": "a calculated one from the Alexandria database"}, "ground_state": {"method": "r²SCAN", "program": "our DFT code", "energy_above_hull_meV_per_atom": 30, "magnetic_order": "ferromagnetic"}, "notes_on_the_results": {"notes": ["Within 1.5 eV of the Fermi level the density of states, per eV and atom and averaged over about 0.1 eV, is highest (1.44) at +0.95 eV. It stays above half of that from +0.23 to +1.48 eV. Within 1.5 eV of the Fermi level it is lowest (0.38) at the lower end of that range."]}, "run_times": {"this_property": ["Our DFT code, r²SCAN single point with density of states, 2 runs (9 atoms, 324 k-points, 2,057-point k-mesh for the density of states, spin-polarised): 40 to 90 s each on 16 vCPUs (AMD EPYC)."]}}